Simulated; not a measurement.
{"formula": "Li3Tb2ErSe6", "space_group": "C2/m", "property": "orbital make-up of the electronic states", "method": {"name": "r²SCAN, with Löwdin's projections of the states", "program": "our DFT code", "known_error": "In our tests on 61 crystals, our DFT code and VASP agreed within 0.05 eV on a centre and 1 point on a share nine times in ten, but another choice of orbitals often changes a share by 10 to 60% of itself, and typically moves a centre by 0.1 eV, or by 0.3 for an early metal's d and 0.7 for a metal's p."}, "notes": ["Our DFT code projects the states on free atoms' orbitals, made orthogonal by Löwdin's method, and our own script averages over energy, so counts and shares are approximate.", "A shell's centre is the mean energy of the middle 80% of its filled states, over all its element's atoms, and its marks are the means around their 10% and 90% points. Its count includes its share of the bonds, so a formally empty shell has one too.", "Energies are from the valence-band top, and states are counted down to −17 eV. A shell may have gaps between its marks, so its centre is a mean and needn't be a level. Weight in a distant band can pull a mark far out, and the centre too.", "The shares of the highest filled and the lowest empty state are means over any states that are degenerate with them. Those within 0.3 eV can differ, since a flatter band nearby can outweigh that state.", "The rest of the states lies in shells that aren't named, such as most elements' outer s, or in no orbital, as between the atoms. Most metals' empty p shells aren't projected on, so their neighbours' counts and shares take in part of that weight.", "The d shells of Tb and Er are wide enough to take in part of the neighbours' states, so their weight in the filled states can be too high.", "These states are calculated without spin–orbit coupling, which would split Se 4p.", "The remaining notes are on the crystal's structure and ground state.", "Tb and Er are calculated as trivalent, with their 4f electrons held in the core, so those moments and levels are left out. Their PAW files are pslibrary's, regenerated with an added f projector that was set by agreement with VASP.", "The gap in r²SCAN is typically 20 to 30% too narrow, by our tests."], "structure": {"cell": {"a": 7.024, "b": 12.165, "c": 6.899, "beta": 109.83}, "sites": [["Li", "2a", 0, 0, 0], ["Li", "4g", 0, 0.3342, 0], ["Tb", "4h", 0, 0.1667, 0.5], ["Er", "2d", 0, 0.5, 0.5], ["Se", "4i", 0.2537, 0, 0.7508], ["Se", "8j", 0.2488, 0.335, 0.7515]], "relaxed_in": "r²SCAN", "starting_structure": "a calculated one from the Alexandria database"}, "values": {"filled_shells": {"Tb 5d": {"electrons_per_atom": 1.8, "centre_eV": null, "lower_mark_eV": null, "upper_mark_eV": -1.2}, "Er 5d": {"electrons_per_atom": 1.8, "centre_eV": null, "lower_mark_eV": null, "upper_mark_eV": -1.2}, "Se 4p": {"electrons_per_atom": 4.9, "centre_eV": -1.88, "lower_mark_eV": -3.2, "upper_mark_eV": -0.7}}, "shares_within_0.3_eV_of_the_valence_band_top_percent": {"Se 4p": 96, "Tb 5d": 1, "Er 5d": 1, "the rest": 2}, "shares_within_0.3_eV_of_the_conduction_band_bottom_percent": {"Tb 5d": 58, "Er 5d": 24, "Se 4p": 10, "the rest": 8}, "shares_of_the_highest_filled_state_percent": {"Se 4p": 98, "the rest": 2}, "shares_of_the_lowest_empty_state_percent": {"Tb 5d": 59, "Er 5d": 25, "Se 4p": 8, "the rest": 8}}, "ground_state": {"method": "r²SCAN", "program": "our DFT code", "energy_above_hull_meV_per_atom": 0, "magnetic_order_without_4f_moments": "none"}, "notes_on_the_results": {"notes": ["Part of Tb 5d lies far down, among the s bands, which pull its lower mark down to −10.9 eV, and can pull its centre too, which comes out at −2.98 eV, so neither is given as a value.", "Part of Er 5d lies far down, among the s bands, which pull its lower mark down to −11.4 eV, and can pull its centre too, which comes out at −3.08 eV, so neither is given as a value."]}, "run_times": {"this_property": ["Our DFT code, r²SCAN single point with density of states (12 atoms, 100 k-points, 900-point k-mesh for the density of states): 23 s on 16 vCPUs (AMD EPYC)."]}}